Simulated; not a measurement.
{"formula": "La2Ag4InGa3", "space_group": "P-4m2", "property": "orbital make-up of the electronic states", "method": {"name": "r²SCAN, with Löwdin's projections of the states", "program": "our DFT code", "known_error": "In our tests on 61 crystals, our DFT code and VASP agreed within 0.05 eV on a centre and 1 point on a share nine times in ten, but another choice of orbitals often changes a share by 10 to 60% of itself, and typically moves a centre by 0.1 eV, or by 0.3 for an early metal's d and 0.7 for a metal's p."}, "notes": ["Our DFT code projects the states on free atoms' orbitals, made orthogonal by Löwdin's method, and our own script averages over energy, so counts and shares are approximate.", "A shell's centre is the mean energy of the middle 80% of its filled states, over all its element's atoms, and its marks are the means around their 10% and 90% points. Its count includes its share of the bonds, so a formally empty shell has one too.", "Energies are from the Fermi level, and states are counted down to −12 eV, or −17 for La 5d, In 5s, In 5p, Ga 4s and Ga 4p. A shell may have gaps between its marks, so its centre is a mean and needn't be a level. Weight in a distant band can pull a mark far out, and the centre too.", "Densities of states are of both spins, and are converged to about 5%, except beside narrow peaks and in dips. Those at the Fermi level are averaged over about 0.1 eV, so beside a steep edge they take in its tail.", "The rest of the states lies in shells that aren't named, such as most elements' outer s, or in no orbital, as between the atoms. Most metals' empty p shells aren't projected on, so their neighbours' counts and shares take in part of that weight.", "The d shell of La is wide enough to take in part of the neighbours' states, so its weight in the filled states and at the Fermi level can be too high.", "The f shell of La is empty in the free atom, so its count is mixed in from other states, and its weight in the filled states and at the Fermi level depends much on the projection.", "These states are calculated without spin–orbit coupling, which would split In 5p."], "structure": {"cell": {"a": 4.451, "c": 11.077}, "sites": [["La", "2g", 0, 0.5, 0.2403], ["Ag", "1a", 0, 0, 0], ["Ag", "1b", 0.5, 0.5, 0], ["Ag", "2g", 0, 0.5, 0.643], ["In", "1c", 0.5, 0.5, 0.5], ["Ga", "1d", 0, 0, 0.5], ["Ga", "2g", 0, 0.5, 0.872]], "relaxed_in": "r²SCAN", "starting_structure": "a calculated one from the Alexandria database"}, "values": {"filled_shells": {"La 5d": {"electrons_per_atom": 2.1, "centre_eV": -1.99, "lower_mark_eV": -6.4, "upper_mark_eV": -0.2}, "La 4f": {"electrons_per_atom": 0.1, "centre_eV": -1.52, "lower_mark_eV": -5.4, "upper_mark_eV": -0.1}, "Ag 4d": {"electrons_per_atom": 9.7, "centre_eV": -5.2, "lower_mark_eV": -6.0, "upper_mark_eV": -4.3}, "In 5s": {"electrons_per_atom": 1.2, "centre_eV": -5.67, "lower_mark_eV": -8.4, "upper_mark_eV": -1.7}, "In 5p": {"electrons_per_atom": 2.2, "centre_eV": -2.7, "lower_mark_eV": -6.9, "upper_mark_eV": -0.4}, "Ga 4s": {"electrons_per_atom": 1.3, "centre_eV": -6.29, "lower_mark_eV": -8.1, "upper_mark_eV": -1.9}, "Ga 4p": {"electrons_per_atom": 2.4, "centre_eV": -2.26, "lower_mark_eV": -5.8, "upper_mark_eV": -0.3}}, "states_at_the_fermi_level_per_eV_per_atom": 0.62, "mean_states_per_eV_per_atom_in_ranges_from_the_fermi_level": {"−1.5 to 0 eV": 0.55, "−0.3 to 0 eV": 0.61, "0 to 0.3 eV": 0.53, "0 to 1.5 eV": 0.39}, "shares_at_the_fermi_level_percent": {"La 5d": 38, "Ga 4p": 35, "In 5p": 8, "Ag 4d": 6, "La 4f": 3, "Ga 4s": 2, "In 5s": 1, "the rest": 7}, "states_at_the_fermi_level_per_eV_per_atom_of_its_element": {"La 5d": 1.19, "La 4f": 0.11, "Ag 4d": 0.097, "In 5s": 0.047, "In 5p": 0.47, "Ga 4s": 0.044, "Ga 4p": 0.71}}, "ground_state": {"method": "r²SCAN", "program": "our DFT code", "energy_above_hull_meV_per_atom": 59, "magnetic_order": "none"}, "notes_on_the_results": {"notes": ["Within 1.5 eV of the Fermi level the density of states, per eV and atom and averaged over about 0.1 eV, is highest (0.71) at −0.55 eV. It stays above half of that from −1.78 to +0.42 eV, which reaches beyond those 1.5 eV. Within 1.5 eV of the Fermi level it is lowest (0.25) at +1.45 eV."]}, "run_times": {"this_property": ["Our DFT code, r²SCAN single point with density of states (10 atoms, 256 k-points, 1,350-point k-mesh for the density of states): 37 s on 16 vCPUs (AMD EPYC)."]}}